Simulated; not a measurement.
{"formula": "Co2AlB2", "space_group": "Cmmm", "property": "optical response and colour of a metal", "method": {"name": "r²SCAN", "program": "dft", "known_error": "In our tests on 21 metals, its reflectance near 633 nm missed the measured one by 4 percentage points in the median, but by 19 to 28 in copper, TiN and AuAl₂, and in an earlier test by 38 in VN."}, "notes": ["The spectrum is that of independent particles, without local fields or spin–orbit coupling. The free electrons' damping isn't calculated, but taken as 0.1 eV. The transitions between bands are smeared by 0.1 eV, and their lifetimes, which would smooth peaks and dips, are left out.", "A reflectance is a flat surface's at normal incidence, and the colour is that of its mirror reflection in daylight. They and ε are means over polarisations. The film is free-standing and has that mean ε, and the sunlight is AM1.5G. The sphere is far smaller than the wavelength, and a value for a range is a mean over photon energy.", "These are the figures of the magnetic order that is given, and can change much with that order. The plasma energy and colour can be far off if the moments are false.", "The lowest plasmon is taken as the first energy at which ε₁ rises through zero with an ε₂ under 2, or under 5 if that zero is sharp. The strongest peak of energy loss can lie far higher. Over 8 eV ε₁ often grazes zero, so the plasmon can be many eV wide, and another zero could have counted. Its energy hasn't been tested against measurement.", "The remaining notes are on the crystal's structure and ground state.", "r²SCAN puts the magnetic metals Cr, Fe and Co too low in energy beside many of their compounds, so one that has been made can seem unstable, most of all where that element is among its competing phases.", "r²SCAN can give a metal moments that are too large, or that the real one lacks, and can choose the wrong order."], "structure": {"cell": {"a": 2.952, "b": 11.223, "c": 2.669}, "sites": [["Co", "4i", 0, 0.1459, 0], ["Al", "2c", 0.5, 0, 0.5], ["B", "4j", 0, 0.2932, 0.5]], "relaxed_in": "r²SCAN", "starting_structure": "a calculated one from the Open Quantum Materials Database"}, "values": {"unscreened_plasma_energy_of_free_electrons_eV": 3.66, "polarisation_of_plasmon_and_onset": "along c", "lowest_plasmon_eV": 15.16, "interband_onset_eV": null, "reflectance_percent": {"450 nm": 38, "550 nm": 38, "633 nm": 43, "650 nm": 45}, "permittivity_at_633_nm": {"ε1": 1.4, "ε2": 12}, "interband_ε2": {"0.5 eV": 54, "0.75 eV": 36, "1 eV": 24, "1.25 eV": 18, "1.5 eV": 15, "2 eV": 11, "3 eV": 10, "5 eV": 10}, "colour_CIELAB": {"L*": 69, "a*": 3, "b*": 2, "C*": 4}, "sunlight_absorbed_by_an_opaque_piece_percent": 50, "daylight_through_a_10_nm_film_percent": 39, "width_of_hyperbolic_range_eV": null, "absorption_of_a_small_sphere_in_water_um2_per_um3": {"400 to 700 nm": 16, "700 to 1350 nm": 7.9}, "mean_interband_ε2_from_800_to_2500_nm": 26}, "ground_state": {"method": "r²SCAN", "program": "dft", "energy_above_hull_meV_per_atom": 69, "magnetic_order": "antiferromagnetic"}, "notes_on_the_results": {"notes": ["The DFT code found the electrons' ground state again for the spectrum, with its own PAW datasets, at the structure that an earlier build had relaxed. The spectrum's ε₁ includes, at each photon energy, the part from the empty bands above those that are summed, and from the atoms' cores where their datasets allow that.", "The free electrons' plasma energy is 3.66 eV (4.0 along a, 2.5 along b and 4.2 along c). The plasmon is given for light polarised along c, where the crystal conducts best. That polarisation's ε₁ first rises through zero at 1.29 eV, but with an ε₂ of 12 that is too damped to count as a plasmon. The lowest zero that is sharp, or has little loss, is the plasmon at 15.16 eV.", "Up to 8 eV, the mean ε₂ of the transitions between bands has a local peak of 14 at 6.1 eV. For light polarised along c, the ε₂ of the transitions between bands is already over 1 at 0.3 eV, the lowest energy that is looked at, so no onset is given. A clear window, in which it stays under 1 just above the plasmon, is looked for only where the plasmon lies under 5 eV.", "At 633 nm, by axis, ε is 0.33 + 8.1i along a, −3.4 + 18i along b and 7.2 + 10i along c. Depending on the polarisation, it reflects 38% along a, 56% along b and 36% along c, a contrast of 20 points.", "The absorption of a small sphere of it in water has no strong, clear peak between 0.5 and 5 eV, but rises to 33 μm² per μm³ by 5 eV. The sphere's plasmon needs ε₁ near −3.5 and a small ε₂.", "From 1.13 eV to 2.28 eV, ε₁ is negative for one polarisation and positive for another, and that is the widest of several such stretches. But to count as hyperbolic it has to be larger in size than ε₂ in both, and no such range is 0.05 eV wide. Within that stretch it comes nearest at 1.51 eV, where ε is −5.8 + 14i along a, 5.2 + 22i along b and 4.1 + 9.5i along c.", "The order of its spins splits polarisations that the structure makes alike, so its contrast between polarisations and any hyperbolic range may owe something to that order, and aren't given as values.", "ε₁ only grazes zero at the plasmon of 15.16 eV, so a small change in ε₁ would remove that crossing. At energies just above the plasmon it stays under 0.02, and it turns negative again at 15.22 eV. Its widest positive stretch after that is from 22.53 eV to 23.03 eV."]}, "run_times": {"this_property": ["r²SCAN single point with independent-particle optics (10 atoms, 972 k-points, 54 empty bands, k·p interpolation between 486 of the k-points, spin-polarised): 2.4 min on 16 vCPUs (Intel Xeon)."]}}